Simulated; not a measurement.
{"formula": "Ce4C2IBr4", "space_group": "C2/m", "property": "magnetic ordering temperature, exchange couplings and magnons", "method": {"name": "r²SCAN linear response, with a classical Monte Carlo", "program": "The DFT code and UppASD 6.0.2", "known_error": "Our tests had too few crystals with such spins to give its error, but a weak ferromagnet's temperature can be over ten times too high."}, "notes": ["These values belong to the calculated collinear order, which may well not be the real one, and another order would have others.", "The spins are turned slightly, with all the electrons free to relax, and the energy is mapped on E = −Σ J e·e over pairs of unit vectors, so a positive J favours parallel spins.", "The response is on a k-mesh of 160 points, with 232 empty bands and a smearing of 0.1 eV.", "The Curie–Weiss temperature is much rougher than an ordering temperature, and can have the wrong sign where couplings compete.", "An element's sites are numbered as they come in the structure.", "The remaining notes are on the crystal's structure and ground state.", "r²SCAN leaves the 4f electron of trivalent Ce at the Fermi level, which can make an insulator a metal. A partly filled 4f shell has several states in r²SCAN, and a calculation can end in one that is up to 0.1 eV per atom above the lowest.", "Without a U, r²SCAN+rVV10 can turn an insulating oxide or halide with moments into a metal.", "r²SCAN+rVV10 can give a metal moments that are too large, or that the real one lacks, and can choose the wrong order."], "caution": "Some of these results are doubtful; see the notes after them.", "values": {"curie_temperature_K": null}, "structure": {"cell": {"a": 19.295, "b": 3.959, "c": 8.566, "beta": 108.21}, "sites": [["Ce", "4i", 0.163, 0, 0.6185], ["Ce", "4i", 0.5009, 0, 0.693], ["C", "4i", 0.0386, 0, 0.5278], ["I", "2a", 0, 0, 0], ["Br", "4i", 0.3344, 0, 0.6535], ["Br", "4i", 0.3352, 0, 0.1187]], "relaxed_in": "r²SCAN+rVV10", "starting_structure": "a calculated one from the Open Quantum Materials Database"}, "ground_state": {"method": "r²SCAN+rVV10", "program": "dft", "energy_above_hull_meV_per_atom": 1, "magnetic_order": "ferrimagnetic", "kind_of_order_is_decided_in_this_method": false}, "notes_on_the_results": {"notes": ["Because of the f moments of Ce, none of the figures below is given as a value.", "An oxide or a halide without a gap is often a false metal, whose couplings can be far from the real crystal's.", "In this calculation it is a metal. Its spins are Ce1 1.22 and Ce2 1.09 μB, with what they induce around them. Spin–orbit coupling is left out, and the functional describes the f moments of Ce badly, so what follows may be far from the truth.", "The chief couplings in meV, each with the first atom's number of such neighbours and how their spins lie: Ce2–Ce2 +9.6 (1 at 3.29 Å, parallel), +1.2 (2 at 3.96 Å, parallel), −0.33 (1 at 8.57 Å, parallel), −0.16 (1 at 8.57 Å, parallel), +0.08 (2 at 8.57 Å, parallel); Ce1–Ce2 −0.6 (2 at 3.92 Å, opposed), −0.8 (1 at 3.97 Å, opposed), −0.2 (1 at 3.97 Å, opposed); Ce1–Ce1 +7.8 (2 at 3.96 Å, parallel), +0.37 (1 at 4.86 Å, parallel), +0.08 (1 at 4.86 Å, parallel), −2.2 (1 at 5.97 Å, parallel). They are chosen by strength, number and nearness, and the strongest left out is Ce2–Ce2 −1.1 (1 at 5.15 Å, parallel), +0.5 (1 at 5.15 Å, parallel).", "All of one atom's couplings add up to: Ce1 +21.8, Ce2 +14.4 meV. In such a sum each counts as positive where it favours this order. The model fades them out between 7 and 14 Å, and each sum is of the faded ones, though the chief couplings are given whole. Couplings that aren't listed change these sums markedly. In the model, parallel spins lie 3.3 meV per spin above this order, with the structure held.", "This order isn't quite stable in the model, but cooling it in UppASD finds nothing that is lower by a thousandth of its energy.", "In a classical Monte Carlo (UppASD) it orders at 32 K, against 78 K in mean field. Its couplings of over a twentieth of the strongest join the spins only into chains. The Monte Carlo's figure then rests on what little holds the order together, and on the shape of the sample that was simulated, so it isn't given as a value. Whether and where the real crystal orders would also depend on quantum fluctuations and on the anisotropy, which is left out. The Curie–Weiss temperature is +46 K. In a ferrimagnet the Curie–Weiss temperature describes only the susceptibility far above the transition, and says little about the transition itself.", "Since this order isn't stable in the model, it has no magnons.", "The remaining notes are on the crystal's structure and ground state.", "The magnetic order is undecided, since the lowest states are too close to rank with confidence."]}, "run_times": {"this_property": ["r²SCAN single point (22 atoms, 30 k-points, spin-polarised, light settings): 30 s on 16 vCPUs (Intel Xeon).", "r²SCAN single point with exchange couplings (22 atoms, 160 k-points, spin-polarised): 2.4 h on 32 vCPUs (Intel Xeon).", "UppASD, classical Heisenberg Monte Carlo temperature scan with the model's ground state (8 spins and 574 couplings per cell, supercells of some thousands of spins): 27 s on 16 vCPUs (AMD EPYC).", "Together these used 77 vCPU-hours."]}}